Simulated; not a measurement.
{"formula": "Bi6SeO12", "space_group": "R-3", "property": "point defect", "of": {"defect": "V on Bi's site"}, "method": {"name": "HSE06 supercell at one k-point, with the atoms held where r²SCAN left them after a search in PBEsol, and corrected for its size", "program": "VASP 6.6.1, with our DFT code for the band gap and the permittivities, and pydefect 0.10.1 for the correction", "known_error": "Twelve levels of V to Ni in five semiconductors, none an oxide or halide, lay 0.2 eV too near the valence band on average and up to 0.75."}, "notes": ["Charges from +2 to 0 were calculated, in a supercell of 76 atoms whose images lie 10.4 Å apart. There, at one mean-value k-point, away from Γ, VASP relaxed 16 defect structures with PBEsol, and then, with r²SCAN, the best at each charge that the defect held. A relaxation stops, often at its first step in the second functional, once it is predicted to gain under 4 meV more in the first or 8 meV in the second, and that gain is counted. One that runs out of steps may have up to 50 meV left. The size correction (after Kumagai and Oba) uses a static permittivity of 25 to 46 by axis.", "Only the nearest neighbours are listed, so longer bonds may be left out.", "In such a compound of Bi, HSE06's gap may be too wide as well as too narrow, and the levels' depths err with it.", "The remaining notes are on the crystal's structure and ground state.", "With spin–orbit coupling a gap in r²SCAN is usually too narrow, so it needn't be nearer the real one than the gap without."], "caution": "Some of these results are doubtful; see the notes after them.", "structure": {"cell": {"a": 10.412, "c": 9.186}, "sites": [["Bi", "18f", 0.0471, 0.2372, 0.6597], ["Se", "3a", 0, 0, 0], ["O", "18f", 0.0363, 0.161, 0.8894], ["O", "18f", 0.0399, 0.203, 0.3922]], "relaxed_in": "r²SCAN", "starting_structure": "a calculated one from the Alexandria database"}, "values": {"host_band_gap_eV": 3.03, "stable_charges": [2, 0], "further_charges_may_be_stable": true, "transition_levels": [{"charges": "+2/0", "above_valence_band_eV": 0.72, "below_conduction_band_eV": 2.31}]}, "ground_state": {"method": "r²SCAN", "program": "our DFT code", "energy_above_hull_meV_per_atom": 103, "magnetic_order": "none"}, "notes_on_the_results": {"notes": ["VASP then ran HSE06 on three of the defect's structures and on the perfect cell, with the atoms held. Those are the states that were stable in r²SCAN or might become so, with any other spin that lay lowest in PBEsol but that neither of the two could hold, and the hybrid hasn't tested any other charge. The valence-band top is the perfect cell's highest level, moved by r²SCAN's step from its k-point to the true top, and the gap of 3.0 eV is HSE06's by our DFT code. These values leave out spin–orbit coupling, which narrows the ground state's gap by 0.13 eV.", "As the Fermi level rises through the gap, the defect's charge goes from +2 to 0. (+2/0) lies 0.72 eV above the valence-band top and 2.31 eV below the conduction-band bottom. It takes more than one electron at once (negative U), and there the charge +1 lies 1.28 eV higher. No negative state was found to be stable in the gap.", "Counting from the valence-band top, the study from r²SCAN's energies, in the same gap, has (+2/0) at 0.74 eV.", "At a charge of +2, it has 4 O at 1.72 to 1.77 Å, where Bi had 4 O at 2.17 to 2.48 Å (of which 1 O is now 2.95 Å away), and lies 0.7 Å off the site, and one O atom has moved 1.3 Å towards the defect's site. At a charge of 0, it has 4 O at 1.69 to 1.78 Å, where Bi had 4 O at 2.17 to 2.48 Å (of which 1 O is now 2.84 Å away), and one O atom has moved 1.3 Å towards the defect's site.", "At a charge of 0, HSE06 leaves a force of 0.9 eV/Å, net of any in the perfect cell, on an atom, so that state might gain up to some tenths of an eV by relaxing.", "At a charge of +1 at least one starting structure didn't settle, or rearranged the whole cell, and is left out. Where V has a partly filled d or f shell, its levels are less sure, since its structures and spins come from semilocal functionals, and a hybrid too can misplace such a shell. No run was made at a negative charge, since the search stops where PBEsol shows no level of the defect's own for more electrons, so such a state isn't ruled out.", "The remaining notes are on the crystal's structure and ground state.", "Without spin–orbit coupling, a wide gap in r²SCAN of an oxide of Bi is typically within about 10% of the measured edge of absorption."]}, "run_times": {"this_property": ["Our DFT code, r²SCAN single point, 2 runs (19 atoms): 24 s (54 k-points) and 31 s (144 k-points) on 4 vCPUs.", "Our DFT code, HSE06 single point with band energies (19 atoms, 54 k-points, bands at 2 k-points): 99 s on 16 vCPUs (AMD EPYC).", "Our DFT code, r²SCAN single point with band energies (19 atoms, 80 k-points, bands at 4 k-points): 16 s on 4 vCPUs (Intel Xeon 6975P-C).", "Our DFT code, r²SCAN DFPT Γ-point phonons, permittivity and Born charges with their ground state (19 atoms, 4×4×4 k-mesh, further k-points of its own for the field's response): 3.6 min on 4 vCPUs (Intel Xeon 6975P-C).", "pydefect, finite-size charge corrections, 13 runs: 2 to 3 s each on 4 vCPUs, summing to 32 s.", "Its runs, timed or not, include those on the perfect crystal, and the semilocal search for the defect's structures."]}}